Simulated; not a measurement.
{"formula": "Sr15Pd5O24", "space_group": "C2", "property": "relaxed structure and formation energy", "method": {"name": "r²SCAN", "program": "dft", "known_error": "On oxides and halides in our tests, it missed measured formation enthalpies by 0.07 eV per atom and volumes by 1% on average. Its competing phases and elements may have used any of our builds. Put on one zero, their energies agreed within 0.13 meV per atom in nine of ten, but about one magnetic run in fifty ended in another state."}, "notes": ["DFT took every step of the relaxation. No distortion of lower symmetry was looked for, except any that an order of spins or orbitals brings, so the crystal may be unstable against one.", "The hull is built from a list of measured and predicted phases of these elements, in the same method. Most of those were relaxed by a learned potential and then loosely by DFT, which in a few left the potential's cell as it was.", "In our tests the cohesive energies of 22 transition metals missed by 0.4 eV per atom on average, and a compound carries its elements' errors in proportion.", "A label such as Sr1 counts that element's sites, in the structure's order.", "The formation energy is relative to fcc Sr (ferromagnetic in r²SCAN, unlike the real metal; the moments lower that metal by about 8 meV per Sr atom), fcc Pd (ferromagnetic in r²SCAN, unlike the real metal; the moments lower that metal by about 10 meV per Pd atom) and O₂ molecules.", "r²SCAN can choose the wrong magnetic order, or give one to a crystal that really has none."], "caution": "Some of these results are doubtful; see the notes after them.", "values": {"formation_energy_eV_per_atom": -2.315, "energy_above_hull_meV_per_atom": 21, "cohesive_energy_eV_per_atom": 4.94, "band_gap_eV": 1.42, "density_g_per_cm3": 5.79, "volume_Å3_per_atom": 14.55, "magnetic_order": "antiferromagnetic", "kind_of_order_is_decided_in_this_method": true, "net_moment_μB_per_formula_unit": 0.0, "dimensions_of_bonding": 3, "is_polar": true, "nearest_neighbours_Å": {"Pd–O": 2.02, "Sr–O": 2.44}, "neighbours": {"Sr1, Sr3, Sr5, Sr6, Sr8 and Sr9": "8 O at 2.54 to 2.81 Å", "Sr2 and Sr4": "6 O at 2.44 to 2.47 Å [distorted SrO₆ trigonal prism]", "Sr7": "8 O at 2.55 to 2.74 Å", "Pd1": "6 O (2 at 2.29, 2 at 2.35 and 2 at 2.36 Å) [distorted PdO₆ trigonal prism]", "Pd2 and Pd3": "6 O at 2.02 to 2.06 Å [PdO₆ octahedron]", "O1, O5 and O9": "2 Pd (1 at 2.02 to 2.03 and 1 at 2.29 to 2.36 Å) and 4 Sr at 2.54 to 2.74 Å", "O2, O3, O4, O6, O7, O8, O10, O11 and O12": "1 Pd at 2.04 to 2.06 Å and 5 Sr at 2.44 to 2.81 Å"}, "shortest_distances_of_other_pairs_Å": {"Pd–Pd": 2.92, "Sr–Pd": 2.96, "Sr–Sr": 3.55}, "lowest_mixture_of_other_formulas": [{"formula": "Sr4PdO6", "space_group": "R-3c", "share_of_atoms": 0.75, "formation_energy_eV_per_atom": -2.442, "structure_is_from": "the Materials Project"}, {"formula": "Sr3Pd2O6", "space_group": "C2/c", "share_of_atoms": 0.25, "formation_energy_eV_per_atom": -2.022, "structure_is_by_analogy": true}], "energy_above_that_mixture_meV_per_atom": 21}, "structure": {"cell": {"a": 9.665, "b": 9.69, "c": 13.671, "beta": 90.2}, "sites": [["Sr", "2a", 0, 0, 0], ["Sr", "2a", 0, 0.3679, 0], ["Sr", "2b", 0, 0.0091, 0.5], ["Sr", "4c", 0.0031, 0.8697, 0.2493], ["Sr", "4c", 0.0039, 0.2392, 0.256], ["Sr", "4c", 0.1818, 0.5493, 0.3202], ["Sr", "4c", 0.1831, 0.6847, 0.5639], ["Sr", "4c", 0.1833, 0.5541, 0.8151], ["Sr", "4c", 0.186, 0.684, 0.0666], ["Pd", "2b", 0, 0.3703, 0.5], ["Pd", "4c", 0.2479, 0.3693, 0.6233], ["Pd", "4c", 0.2493, 0.8688, 0.8741], ["O", "4c", 0.0673, 0.4712, 0.6441], ["O", "4c", 0.0708, 0.4743, 0.157], ["O", "4c", 0.071, 0.7629, 0.9046], ["O", "4c", 0.0725, 0.7652, 0.4038], ["O", "4c", 0.1313, 0.2038, 0.5842], ["O", "4c", 0.1372, 0.1968, 0.0898], ["O", "4c", 0.1363, 0.0405, 0.8376], ["O", "4c", 0.1399, 0.0401, 0.3394], ["O", "4c", 0.2353, 0.4316, 0.4822], ["O", "4c", 0.2388, 0.8024, 0.7323], ["O", "4c", 0.242, 0.4352, 0.9829], ["O", "4c", 0.2469, 0.8045, 0.2341]], "relaxed_in": "r²SCAN", "before_relaxation": {"source": "a calculated one from the Alexandria database", "space_group": "C2", "cell": {"a": 9.772, "b": 9.802, "c": 13.821, "beta": 90.23}, "sites": [["Sr", "2a", 0, 0, 0], ["Sr", "2a", 0, 0.3687, 0], ["Sr", "2b", 0, 0.0109, 0.5], ["Sr", "4c", 0.0019, 0.8701, 0.2495], ["Sr", "4c", 0.0028, 0.2403, 0.2564], ["Sr", "4c", 0.1804, 0.5491, 0.3202], ["Sr", "4c", 0.1836, 0.6849, 0.5634], ["Sr", "4c", 0.185, 0.5551, 0.8155], ["Sr", "4c", 0.1862, 0.6843, 0.0667], ["Pd", "2b", 0, 0.3716, 0.5], ["Pd", "4c", 0.2492, 0.3696, 0.6236], ["Pd", "4c", 0.2499, 0.8694, 0.8741], ["O", "4c", 0.0678, 0.4717, 0.6442], ["O", "4c", 0.0695, 0.476, 0.1568], ["O", "4c", 0.0709, 0.7625, 0.9044], ["O", "4c", 0.071, 0.7642, 0.4034], ["O", "4c", 0.1324, 0.2034, 0.5845], ["O", "4c", 0.1355, 0.1969, 0.0899], ["O", "4c", 0.1358, 0.0416, 0.8378], ["O", "4c", 0.138, 0.0413, 0.3392], ["O", "4c", 0.2369, 0.4324, 0.4819], ["O", "4c", 0.2397, 0.8031, 0.7315], ["O", "4c", 0.2418, 0.4356, 0.9821], ["O", "4c", 0.2457, 0.8056, 0.2329]]}}, "notes_on_the_results": {"notes": ["Through its 6 to 8 O, each Sr shares faces with 0 to 4 Sr and 2 Pd, edges with 5 to 9 Sr and 0 to 2 Pd, and corners with 4 to 6 Sr and 0 to 4 Pd. Through its 6 O, Pd1 shares faces with 2 Pd, edges with 9 Sr, and corners with 6 Sr. Through its 6 O, Pd2 shares faces with 7 Sr and 1 Pd, and corners with 6 Sr. Through its 6 O, Pd3 shares faces with 8 Sr, and corners with 6 Sr.", "Started from a learned potential's guess instead, DFT ends with 5 of the 44 atoms over 0.15 Å from the places that are given, by up to 0.24 Å for O, and with other spins. That is 79 meV higher for all 44 atoms together, though on another k-mesh.", "Another structure of this formula, one from the Materials Project in space group C2 too but with its atoms arranged differently, lies 18 meV per atom below the crystal. That structure has a formation energy of −2.333 eV per atom and 14.6 Å³ per atom, and is listed with 44 atoms in its primitive cell. On its own mesh of k-points, that structure's gap is 1.8 eV in r²SCAN.", "Whether the band gap is direct is left open, since the calculated cell, of 88 atoms, is nearly 4 copies of a smaller one, whose bands it folds together.", "Without a U, the gap in r²SCAN of a compound with moments on an open d shell can be several times too narrow."]}, "run_times": {"relaxation_and_ground_state": ["The learned potential PET-MAD, first guess at the structure, which DFT may not use (44 atoms): 29 s on 4 vCPUs (AMD EPYC).", "r²SCAN single point, 19 runs: from 14 s (44 atoms, 16 k-points, spin-polarised, light settings) to 4.0 min (88 atoms, 32 k-points, spin-polarised) on 16 vCPUs, summing to 19 min.", "r²SCAN single point (44 atoms, 8 k-points, light settings): 38 s on 4 vCPUs (Intel Xeon).", "r²SCAN relaxation, 4 runs (44 atoms): from 27 s (8 k-points, spin-polarised, 5 steps) to 31 s (30 k-points, 7 steps) on 16 vCPUs (AMD EPYC), summing to 1.9 min.", "r²SCAN single point with band energies, 3 runs (88 atoms, 32 k-points, spin-polarised): from 3.4 min (bands at 36 k-points) to 6.3 min (bands at 15 k-points) on 16 vCPUs, summing to 13 min.", "Together these used 9.2 vCPU-hours."]}}